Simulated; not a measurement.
{"formula": "ZrI2Br", "space_group": "Cmcm", "property": "magnetic ground state among collinear orders", "method": {"name": "r²SCAN+rVV10", "program": "dft", "known_error": "On oxides and halides that come out as metals without a U in our tests, it told rightly whether a magnet has a net moment or is an antiferromagnet in 25 of 44, and gave moments to 32 of 38 that have no magnetic order. Its competing phases and elements may have used any of our builds. Put on one zero, their energies agreed within 0.13 meV per atom in nine of ten, but about one magnetic run in fifty ended in another state."}, "notes": ["The moments are spins alone, and a site's is that within a sphere whose radius is about 0.4 of its atom's shortest bond.", "The values with spin–orbit coupling rest on a further run, with no atom moved and the spins started along c. All the others leave it out.", "Without a U, r²SCAN+rVV10 can turn an insulating oxide or halide with moments into a metal.", "r²SCAN+rVV10 can give a metal moments that are too large, or that the real one lacks, and can choose the wrong order."], "caution": "Some of these results are doubtful; see the notes after them.", "structure": {"cell": {"a": 12.912, "b": 6.929, "c": 6.42}, "sites": [["Zr", "4a", 0, 0, 0], ["I", "8g", 0.1609, 0.1817, 0.25], ["Br", "4c", 0, 0.6869, 0.25]], "relaxed_in": "r²SCAN+rVV10", "starting_structure": "a calculated one from the Open Quantum Materials Database"}, "values": {"magnetic_order": "antiferromagnetic", "kind_of_order_is_decided_in_this_method": false, "net_moment_μB_per_formula_unit": 0.0, "site_moments_μB": {"Zr": [0.14, -0.14]}, "with_spin_orbit": {"sizes_of_spin_moments_μB": {"Zr": 0.18}}, "without_it_on_the_same_k_points": {"sizes_of_spin_moments_μB": {"Zr": 0.19}}, "list_of_orders": [{"order": "the ground state's order (spins opposed in all of the Zr–Zr pairs at 3.20 Å, none at 6.92 Å and all at 7.32 Å)", "energy_meV_per_magnetic_atom": -9.2}, {"order": "spins opposed in all of the Zr–Zr pairs at 3.20 Å, none at 6.92 Å and none at 7.32 Å", "energy_meV_per_magnetic_atom": -8.6}, {"order": "spins opposed in all of the Zr–Zr pairs at 3.20 Å, all at 6.92 Å and half at 7.32 Å", "energy_meV_per_magnetic_atom": -8.2}, {"order": "parallel spins", "energy_meV_per_magnetic_atom": 0}]}, "ground_state": {"method": "r²SCAN+rVV10", "program": "dft", "energy_above_hull_meV_per_atom": 6}, "notes_on_the_results": {"notes": ["By their coarse meshes of k-points, the list's energies can be several meV off.", "An estimate puts this formula's other structure higher. It rests on a stored DFT result in the DFT code's r²SCAN, shifted by a fit to the scale of the DFT code's r²SCAN+rVV10. Only the shift depends on a structure that a learned potential relaxed.", "The magnetic order is undecided, since the lowest states are too close to rank with confidence. The values are for one of them. Spins are opposed in all of the Zr–Zr pairs at 3.21 Å. The spins form alternating (101) layers, 2.9 Å apart.", "This is the lowest state found from ten collinear starts. The list's distances and energies, per Zr, are from rougher runs with fewer k-points, on the structure relaxed from parallel spins. With the two compared states relaxed and with the full k-points, this state lies 1.6 meV per Zr below the state without moments. The list leaves out the state without moments, which lies at +3.0."]}}